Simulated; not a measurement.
{"formula": "K3NdSm2Te6", "space_group": "C2/m", "property": "band gap", "method": {"name": "HSE06, without phonons or spin–orbit coupling, but for the values that name the coupling", "program": "our DFT code", "known_error": "In our tests on six semiconductors with 4f electrons in the core, HSE06's gap was narrower than the measured one, mostly an edge of absorption, by 0.35 eV on average and by up to 0.6."}, "notes": ["HSE06's band edges were sought on its k-mesh, at points where the ground state's bands lie at or near their edges, and where its own levels pointed to a narrower gap. So a place that symmetry doesn't fix is usually taken from those bands, and is only rough.", "Real 4f levels can lie within the gap, and absorb light below it.", "Coordinates of k are in the reciprocal axes of the conventional cell.", "The remaining notes are on the crystal's structure and ground state.", "Nd and Sm are calculated as trivalent, with their 4f electrons held in the core, so those moments and levels are left out. Their PAW files are pslibrary's, regenerated with an added f projector that was set by agreement with VASP.", "Sm's empty 4f level may really lie below the conduction band, and narrow the gap.", "The ground state's values with spin–orbit coupling are our DFT code's without it, plus the changes that VASP finds in r²SCAN, since our DFT code can't add it with our PAW files that hold 4f electrons in the core."], "caution": "The crystal's structure or ground state is in some doubt; see the notes after the results.", "structure": {"cell": {"a": 7.877, "b": 13.644, "c": 8.524, "beta": 107.94}, "sites": [["K", "2a", 0, 0, 0], ["K", "4g", 0, 0.3343, 0], ["Nd", "2d", 0, 0.5, 0.5], ["Sm", "4h", 0, 0.1668, 0.5], ["Te", "4i", 0.2358, 0, 0.7164], ["Te", "8j", 0.2404, 0.3319, 0.7168]], "relaxed_in": "r²SCAN+rVV10", "starting_structure": "a calculated one from the Alexandria database"}, "values": {"band_gap_eV": 1.86, "gap_type": "indirect", "valence_top_at": "Γ", "conduction_bottom_at": "zone-boundary point k = (0, 1, 0)", "least_direct_gap_eV": 2.46, "least_direct_gap_at": "near k = (0, 0.84, 0)", "band_gap_with_spin_orbit_eV": 1.56, "least_direct_gap_with_spin_orbit_eV": 2.34}, "ground_state": {"method": "r²SCAN+rVV10", "program": "our DFT code", "energy_above_hull_meV_per_atom": 0, "band_gap_eV": 1.5, "band_gap_with_spin_orbit_eV": 1.2, "magnetic_order_without_4f_moments": "none"}, "notes_on_the_results": {"notes": ["The gap with spin–orbit coupling is HSE06's, less the 0.30 eV that the coupling takes from the gap in VASP's r²SCAN on this structure. That is only an estimate, and may be too wide, since VASP's band edges weren't searched for. The least direct gap with it is estimated in the same way. The coupling can't be added in our DFT code, since our PAW files with 4f electrons in the core are only scalar-relativistic.", "The remaining notes are on the crystal's structure and ground state.", "The ground state's band edges weren't searched for again with spin–orbit coupling, so its gap with that may be too wide."]}, "run_times": {"this_property": ["Our DFT code, HSE06 single point with band energies (12 atoms, 36 k-points, bands at 6 k-points): 2.8 min on 32 vCPUs (Intel Xeon)."]}}